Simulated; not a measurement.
{"formula": "Mg2IrCu", "space_group": "P4/mmm", "property": "optical response and colour of a metal", "method": {"name": "r²SCAN", "program": "dft", "known_error": "In our tests on 21 metals, its reflectance near 633 nm missed the measured one by 4 percentage points in the median, but by 19 to 28 in copper, TiN and AuAl₂, and in an earlier test by 38 in VN."}, "notes": ["The spectrum is that of independent particles, without local fields or spin–orbit coupling. The free electrons' damping isn't calculated, but taken as 0.1 eV. The transitions between bands are smeared by 0.1 eV, and their lifetimes, which would smooth peaks and dips, are left out.", "A reflectance is a flat surface's at normal incidence, and the colour is that of its mirror reflection in daylight. They and ε are means over polarisations. The film is free-standing and has that mean ε, and the sunlight is AM1.5G. The sphere is far smaller than the wavelength, and a value for a range is a mean over photon energy.", "r²SCAN puts the filled d bands of Cu too high, so any transitions from them begin too low, in a true metal by some tenths of an eV.", "The lowest plasmon is taken as the first energy at which ε₁ rises through zero with an ε₂ under 2, or under 5 if that zero is sharp. The strongest peak of energy loss can lie far higher. Over 8 eV ε₁ often grazes zero, so the plasmon can be many eV wide, and another zero could have counted. Its energy hasn't been tested against measurement."], "structure": {"cell": {"a": 4.342, "c": 3.143}, "sites": [["Mg", "2e", 0, 0.5, 0.5], ["Ir", "1a", 0, 0, 0], ["Cu", "1c", 0.5, 0.5, 0]], "relaxed_in": "r²SCAN", "starting_structure": "a calculated one from the Alexandria database"}, "values": {"unscreened_plasma_energy_of_free_electrons_eV": 6.21, "least_unscreened_plasma_energy_over_polarisations_eV": 3.64, "polarisation_of_plasmon_and_onset": "across c", "lowest_plasmon_eV": 14.92, "interband_onset_eV": null, "reflectance_percent": {"450 nm": 59, "550 nm": 61, "633 nm": 65, "650 nm": 66}, "permittivity_at_633_nm": {"ε1": -4.7, "ε2": 14}, "interband_ε2": {"0.5 eV": 39, "0.75 eV": 24, "1 eV": 19, "1.25 eV": 20, "1.5 eV": 19, "2 eV": 13, "3 eV": 11, "5 eV": 5.5}, "plasmonic_quality_−ε1/ε2_at_633_nm": 0.35, "colour_CIELAB": {"L*": 83, "a*": 2, "b*": 2, "C*": 3}, "sunlight_absorbed_by_an_opaque_piece_percent": 33, "daylight_through_a_10_nm_film_percent": 28, "width_of_hyperbolic_range_eV": 0.0, "absorption_of_a_small_sphere_in_water_um2_per_um3": {"400 to 700 nm": 20, "700 to 1350 nm": 3.6}, "mean_interband_ε2_from_800_to_2500_nm": 23}, "ground_state": {"method": "r²SCAN", "program": "dft", "energy_above_hull_meV_per_atom": 32, "magnetic_order": "none"}, "notes_on_the_results": {"notes": ["The free electrons' plasma energy is 6.21 eV (7.2 across c and 3.6 along c). The plasmon is given for light polarised across c, where the crystal conducts best. That polarisation's ε₁ first rises through zero at 6.82 eV, but with an ε₂ of 2.9 that is too damped to count as a plasmon. With such a loss a zero counts only if its width is under a fifth of its energy, and this one's width is 5.25 eV. The lowest zero that is sharp, or has little loss, is the plasmon at 14.92 eV.", "Up to 8 eV, the mean ε₂ of the transitions between bands has a local peak of 17 at 2.4 eV. For light polarised across c, the ε₂ of the transitions between bands is already over 1 at 0.3 eV, the lowest energy that is looked at, so no onset is given. A clear window, in which it stays under 1 just above the plasmon, is looked for only where the plasmon lies under 5 eV.", "At 633 nm, by axis, ε is −12 + 10i across c and 11 + 20i along c. Depending on the polarisation, it reflects 73% across c and 49% along c, a contrast of 24 points.", "The absorption of a small sphere of it in water has no strong, clear peak between 0.5 and 5 eV, but rises to 99 μm² per μm³ by 5 eV. The sphere's plasmon needs ε₁ near −3.5 and a small ε₂.", "From 0.67 eV to 2.50 eV, ε₁ is negative for one polarisation and positive for another, and that is the widest of several such stretches. But to count as hyperbolic it has to be larger in size than ε₂ in both, and no such range is 0.05 eV wide. Within that stretch it comes nearest at 1.05 eV, where ε is −43 + 23i across c and 15 + 22i along c."]}, "run_times": {"this_property": ["r²SCAN single point with independent-particle optics (4 atoms, 980 k-points, 490-point k-mesh for the optics, 54 bands, k·p interpolation between the k-points): 17 s on 4 vCPUs (AMD EPYC)."]}}